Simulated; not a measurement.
{"formula": "AlAsO4", "space_group": "I-4", "property": "surface energy and band edges", "of": {"face": "(1 1 2)", "terminations": ["half a plane of O, with 2 O at 0.61 Å and AlAs at 0.95 Å beneath it as cut", "half a plane of O, with AlAs at 1.60 Å beneath it as cut"]}, "method": {"name": "r²SCAN on a slab, with HSE06 for the band edges that are marked so", "program": "dft", "known_error": "In our tests on ten faces, ionisation energies were on average 0.4 eV off in HSE06 and 0.8 in r²SCAN, and up to 1.1 and 1.7 too low (MgO), and seven faces' affinities 0.3 and 0.4 eV off on average, and up to 0.9 and 1.2; the surface energy is untested."}, "notes": ["The cut parts groups that share a corner in the crystal, and leaves the bridging O on only one of them. Such a face may bond again in a way that wasn't found, and lie much lower.", "The band edges are the crystal's own, and leave out the face's states in the gap, which either side may hold.", "The cut leaves half of one plane on each side, and a face that ends in a whole plane can have very different values.", "The cut breaks 5.3 Al–O (1.75 Å) bonds per nm², for the two new faces together.", "The slab's two sides differ, so its energy and stress are their means, and any pair of numbers is in the order of the terminations.", "The slab is bare and stoichiometric. A learned potential (PET-OMat) chose its cut and starting positions, from which r²SCAN relaxed it, with its middle held. A reconstruction may have been missed.", "The remaining notes are on the crystal's structure and ground state.", "A real form can lie above another if it is made at high pressure or temperature. DFT can also misrank two forms, as r²SCAN puts rutile above anatase, and hcp Co above bcc.", "The gap in r²SCAN is typically 20 to 30% too narrow, by our tests."], "caution": "Some of these results are doubtful; see the notes after them.", "structure": {"cell": {"a": 5.088, "c": 7.556}, "sites": [["Al", "2a", 0, 0, 0], ["As", "2c", 0, 0.5, 0.25], ["O", "8g", 0.1268, 0.2587, 0.126]], "relaxed_in": "r²SCAN", "starting_structure": "a calculated one from the Materials Project", "slab": {"atoms": 42, "thickness_A": 18.2, "surface_cell": {"a": 5.22, "b": 7.2, "gamma": 90.0}}}, "values": {"mean_surface_energy_J_per_m2": 1.21, "ionisation_energy_eV": [9.97, 10.59], "electron_affinity_eV": [4.6, 5.22], "ionisation_energy_hse06_eV": [10.91, 11.56], "electron_affinity_hse06_eV": [4.3, 4.94], "filled_surface_states_above_valence_top_eV": 2.04, "mean_tensile_surface_stress_averaged_over_directions_N_per_m": -0.2, "outer_atoms_move_out_from_slab_middle_A": [{"O": -0.05}, {"O": 0.15}]}, "ground_state": {"method": "r²SCAN", "program": "dft", "energy_above_hull_meV_per_atom": 13, "magnetic_order": "none"}, "notes_on_the_results": {"notes": ["Another cut of this face, which the learned potential puts about as low or lower, wasn't calculated to the end or failed a check.", "The remaining notes are on the crystal's structure and ground state.", "The crystal lies 13 meV per atom above another structure of this formula, a measured one (COD 9008401) in space group P3_221."]}, "run_times": {"this_property": ["The learned potential PET-OMat, first guess at the structure, which DFT may not use (6 atoms): 9 s on 4 vCPUs (AMD EPYC).", "The learned potential PET-OMat, screening and relaxations of candidate slabs, 4 runs (at most 128 atoms): from 81 s (1 face) to 6.6 min (12 faces) on 16 vCPUs, summing to 12 min.", "r²SCAN relaxation in a fixed cell, 4 runs (12 k-points, cell with vacuum): from 14 s (30 atoms, 5 steps) to 30 s (42 atoms, 6 steps) on 16 vCPUs (AMD EPYC), summing to 96 s.", "r²SCAN single point, 7 runs: from 7 s (6 atoms, 120 k-points) to 27 s (30 atoms, 12 k-points, cell with vacuum) on 4 vCPUs (AMD EPYC), summing to 96 s.", "r²SCAN single point, 13 runs: from 12 s (30 atoms, 12 k-points, cell with vacuum) to 6.0 min (72 atoms, 77 k-points, cell with vacuum) on 16 vCPUs (AMD EPYC), summing to 16 min.", "r²SCAN single point with band energies, 2 runs (42 atoms, 12 k-points, cell with vacuum): 45 s (bands at 22 k-points) and 45 s (bands at 29 k-points) on 16 vCPUs (AMD EPYC).", "r²SCAN single point with band energies (6 atoms, 4×4×4 k-mesh, bands at 1 k-point): 5 s on 4 vCPUs (AMD EPYC).", "HSE06 single point (6 atoms, 4×4×4 k-mesh): 7 s on 16 vCPUs (AMD EPYC).", "HSE06 single point, 2 runs (30 atoms, 6 k-points, cell with vacuum): 37 to 39 s each on 16 vCPUs (AMD EPYC).", "Together these used 8.6 vCPU-hours.", "These runs were for 5 cuts of its faces together."]}}